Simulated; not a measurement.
{"material": "A free film of tetragonal (P4₂/nmc) HfO2 with (112) faces, 8 layers of cations thick, at its crystal's own lattice, with 1 × (NH3 taken up) on each face of the cell", "series": ["A free film of tetragonal (P4₂/nmc) HfO2 with (112) faces, 8 layers of cations thick, at its crystal's own lattice, with both faces ended alike. What changes is the ending.", "A free film of HfO2 with faces that come from the fluorite cube's {110}, 8 layers of cations thick, at its crystal's own lattice, with 1 × (NH3 taken up) on each face of the cell. What changes is the phase and its face.", "A free film of a compound in the phase tetragonal (P4₂/nmc) with (112) faces, 8 layers of cations thick, at its crystal's own lattice, with 1 × (NH3 taken up) on each face of the cell. What changes is the compound.", "A free film of tetragonal (P4₂/nmc) HfO2 with (112) faces, 8 layers of cations thick, at its crystal's own lattice, with n × (NH3 taken up) on each face of the cell. What changes is the number n."], "method": "Plane-wave PAW DFT in VASP 6.6.1, with static nuclei and a 600 eV cutoff, on a neutral periodic film of Hf16O32H6N2 with 14 Å of vacuum and a dipole correction. It was cut from the crystal's r²SCAN+rVV10 structure (indexed on a cell of 3.565, 3.565 and 5.157 Å at 90.0°, 90.0° and 90.0°), with a face of 5.042 × 7.212 Å at 90.0°. Energies are on a 2×1 k-mesh that is shifted off Γ. Levels are on a 2×2 one with Γ, which can miss a band's edge, and so are HSE06's energies, as differences from r²SCAN+rVV10's. One-shot HSE06 is HSE06's energy and levels on r²SCAN+rVV10's orbitals, without self-consistency. There is no vibrational energy, substrate or electrode. The learned potential PET-MAD, with an electrostatic term of ours, relaxed 483 arrangements of a face on 1 cut of the crystal, with the inside held, and then 48 whole films. It also relaxed 18 starts made from the forms that like films take at another thickness or strain, in a smaller cell or in a like compound. This film comes from such a start. With steps from PET-MAD, r²SCAN+rVV10 relaxed 6 structures, and this is the lowest that keeps the phase. The others ended +0.02, +0.08, +0.09, -0.36 and -0.48 eV from it. No larger cell was searched, and no other phase unless this film or a like one fell into it. Every atom was free, with no symmetry. The other functionals' values are single points on that structure and on its crystal's. By our own marks, a film keeps its phase if at most a twentieth of its middle layers' bonds break, as few are new, and as vectors they lie within 0.3 Å of the crystal's on average, and keep 40% of the differences between their lengths. A bond that moves by over 1.2 Å counts as broken.", "known_errors": ["r²SCAN+rVV10's adsorption energies of water, with no vibrations, against 10 heats measured on oxides' powders: 39% off on average (our mark is 25%), and 10 are too large in size; the changes between them are 59% off (mark 50%), and 26 of 33 go the right way. This missed our marks.", "r²SCAN+rVV10's adsorption energies of water and ammonia, with no vibrations, against 6 from thermal desorption off single faces of TiO2 and MgO: 24% off on average (our mark is 25%), and 5 are too large in size; the changes between them are 40% off (mark 50%), and 6 of 6 go the right way. This met our marks.", "r²SCAN+rVV10's surface energies with water, against 7 measured on powders: 62% off on average (our mark is 25%), and 0 are too large in size; the changes between them are 92% off (mark 50%), and 13 of 17 go the right way. This missed our marks.", "The crystals' ionisation energies in HSE06, one-shot or self-consistent, against 9 from photoemission on oxides and GaN: 7% off on average (our mark is 10%), and 3 are too large in size; the changes between them are 71% off (mark 50%), and 24 of 27 go the right way. This missed our marks.", "A search with twice the effort, from another seed, found a lower form, by over 0.02 J/m², in 3 of 34 films with an ending or moved ions that keep their phase. The largest gain was 0.09 J/m², or 8% of their mean surface energy.", "The records give the forms so found, but a film with no such start may have missed as much.", "With hydrogen on the faces, the levels depend on which of several nearly tied arrangements is lowest. In 33 of our first 94 watered films with several forms, those within 0.1 eV of each other differed by over 0.5 eV in the vacuum's step, and by up to 1.9 eV, or 30% of an ionisation energy.", "In PBEsol, Quantum ESPRESSO's energies for each area differ from VASP's by 1.1% on average, in 82 of our bare films.", "On average over the 348 of our bare HfO2 films that had both, one-shot HSE06 differs from self-consistent HSE06 by 0.3% in the energy for each area, +0.05 eV (+0.6%) in the ionisation energy and +0.13 eV (+2.5%) in the gap.", "Another code, our DFT code, with its own PAW files, puts the polar, antipolar and tetragonal crystals' r²SCAN+rVV10 energies over the monoclinic's within 2.1 meV per cation of VASP's, and within 3.5%."], "doubts": ["Some of these results are doubtful; see the notes after them."], "thickness_at_the_crystal's_density_nm": 1.44, "r²SCAN+rVV10_phase": "Of the 96 bonds that its middle has as cut, it has broken 2, and it has made 0 new. As vectors they lie 0.25 Å from the crystal's, and have 104% of the differences between their lengths. The coordination there is 6.4. So it keeps its phase. It is only metastable, as another film that was found lies 0.48 eV a cell (30 meV per cation) lower in r²SCAN+rVV10, at the same lattice. Of the 96 bonds that that one's middle has as cut, it has broken 11, and it has made 0 new. As vectors they lie 0.47 Å from the crystal's, and have 121% of the differences between their lengths. The coordination there is 6.7. So it has left its phase, as it was cut. Of the compound's crystals that we calculated, each turned and strained to fit, the nearest to its middle is polar orthorhombic (Pca2₁), with the atoms a root-mean-square 0.16 Å off, and the next is rhombohedral (R3), at 0.30 Å. That is no close fit.", "energies": {"about": "The film's energy over that of its crystal and the gases, for the area of its two faces, so it's their mean. The cell takes up 2 NH3, as free molecules at 0 K.", "surface_energy_J_per_m2": {"r²SCAN+rVV10": 1.214, "r²SCAN": 0.991, "PBEsol": 0.936, "LDA": 1.08, "one-shot HSE06": 0.862, "spread_as_percent_of_the_main_value": 29}, "the_compound's_usual_phase": "monoclinic (P2₁/c)", "the_film's_energy_over_that_phase's_crystal_and_the_gases_meV_per_cation": {"r²SCAN+rVV10": 472.1, "r²SCAN": 428.7, "PBEsol": 400.4, "LDA": 421.1, "one-shot HSE06": 400.0}, "its_own_crystal's_part_of_that_meV_per_cation": {"r²SCAN+rVV10": 127.8, "r²SCAN": 147.5, "PBEsol": 134.8, "LDA": 114.6, "one-shot HSE06": 155.5}, "coverage": "2.75 × (NH3 taken up) per nm²", "energy_of_the_change_from_the_bare_film_eV": {"for": "each (NH3 taken up)", "r²SCAN+rVV10": -1.983, "r²SCAN": -1.913, "PBEsol": -1.742, "LDA": -1.889, "one-shot HSE06": -1.887, "methods_agree_on_the_sign": "yes"}}, "r²SCAN+rVV10_stress": {"about": "The film's stress beyond its crystal's, as the mean of its two faces. It's positive where a face would shrink, and x is along the cell's first axis.", "surface_stress_N_per_m": {"xx": -2.35, "yy": 3.09, "xy": 1.05}}, "levels_eV": {"the_top's_vacuum_over_the_bottom's": {"r²SCAN+rVV10": 0.0, "r²SCAN": 0.0, "PBEsol": 0.0, "LDA": 0.0}, "about_the_edges": "Against the vacuum beside each face. The film's own edges are its last filled and first empty levels, wherever in the film they lie. The crystal's edges are those of the bulk, placed by the mean potential at the middle layers' cations, so they leave out surface states and confinement.", "the_film's_own_edges": {"r²SCAN+rVV10": {"top": {"ionisation_energy": 6.02, "electron_affinity": 2.05}, "bottom": {"ionisation_energy": 6.02, "electron_affinity": 2.05}, "gap": 3.97}, "one-shot HSE06": {"top": {"ionisation_energy": 6.65, "electron_affinity": 1.53}, "bottom": {"ionisation_energy": 6.64, "electron_affinity": 1.52}, "gap": 5.12}}, "the_crystal's_edges": {"r²SCAN+rVV10": {"top": {"ionisation_energy": 7.35, "electron_affinity": 2.18}, "bottom": {"ionisation_energy": 7.35, "electron_affinity": 2.17}, "gap": 5.17}, "one-shot HSE06": {"top": {"ionisation_energy": 8.06, "electron_affinity": 1.71}, "bottom": {"ionisation_energy": 8.06, "electron_affinity": 1.71}, "gap": 6.35}}, "change_in_the_crystal's_ionisation_energy_from_the_bare_film_as_the_faces'_mean": {"r²SCAN+rVV10": 1.09, "one-shot HSE06": 1.09, "methods_agree_on_the_sign": "yes"}}, "r²SCAN+rVV10_structure": {"about": "Coordinations are Hoppe's effective ones, with their weighted bond lengths. An anion's charge is Bader's, with its hydrogens'. A face's anions are those down to 1.2 Å under its outer layer of cations.", "space_group_within_0.05_A": "P-1", "its_cut_leaves_two_like_faces": true, "the_crystal": {"coordination": 6.8, "bond_A": 2.143, "bader_charge_e": 2.67, "anions": ["8 O on 4 cations at 2.21 Å, -1.34 e"]}, "layers_of_cations_from_the_top": {"coordination": [5.7, 6.1, 6.6, 6.2, 6.2, 6.6, 6.1, 5.7], "bond_A": [2.085, 2.103, 2.14, 2.119, 2.119, 2.14, 2.103, 2.085], "bader_charge_e": [2.61, 2.65, 2.67, 2.66, 2.66, 2.67, 2.65, 2.61]}, "spacings_between_them_A": [1.646, 1.904, 1.788, 1.848, 1.788, 1.903, 1.646], "their_changes_from_the_crystal's_percent": [-8.7, 5.6, -0.8, 2.5, -0.8, 5.6, -8.7], "each_face's_anions_and_any_foreign_ones_inside": {"top": ["1 NH2 on 1 cation at 2.03 Å, -0.57 e", "3 O on 3 cations at 2.08 Å, -1.30 e", "1 OH on 1 cation at 1.96 Å, -0.65 e"], "bottom": ["1 NH2 on 1 cation at 2.03 Å, -0.57 e", "3 O on 3 cations at 2.08 Å, -1.30 e", "1 OH on 1 cation at 1.96 Å, -0.65 e"]}, "cell_A": [[5.042, 0.0, 0.0], [0.0, 7.212, 0.0], [0.0, 0.0, 31.8]], "fractional_positions": {"H": "0.8744 0.7788 0.7797; 0.6968 0.3341 0.7619; 0.8533 0.1320 0.7614; 0.6459 0.7484 0.2387; 0.8024 0.5462 0.2383; 0.6249 0.1011 0.2203", "O": "0.9316 0.8585 0.7574; 0.2718 0.5837 0.7049; 0.7912 0.5745 0.6939; 0.2109 0.0773 0.6912; 0.7259 0.8788 0.6571; 0.7664 0.2875 0.6439; 0.2745 0.3609 0.6386; 0.2385 0.7978 0.6366; 0.6981 0.6076 0.5937; 0.1885 0.0863 0.5918; 0.6950 0.0406 0.5817; 0.1712 0.5616 0.5729; 0.7092 0.3409 0.5369; 0.2372 0.8506 0.5338; 0.2195 0.2877 0.5241; 0.7411 0.7902 0.5231; 0.7578 0.0899 0.4769; 0.2800 0.5929 0.4758; 0.2617 0.0298 0.4662; 0.7903 0.5395 0.4631; 0.3276 0.3188 0.4271; 0.8033 0.8396 0.4183; 0.3098 0.7941 0.4082; 0.8007 0.2726 0.4063; 0.2597 0.0824 0.3634; 0.2239 0.5194 0.3614; 0.7320 0.5927 0.3561; 0.7721 0.0014 0.3429; 0.2873 0.8030 0.3088; 0.7070 0.3057 0.3061; 0.2264 0.2965 0.2951; 0.5668 0.0218 0.2426", "N": "0.8362 0.2570 0.7470; 0.6627 0.6233 0.2531", "Hf": "0.0269 0.8130 0.6987; 0.0311 0.3482 0.6951; 0.5116 0.5896 0.6507; 0.4599 0.0818 0.6396; 0.9729 0.3235 0.5862; 0.9814 0.8246 0.5843; 0.4759 0.5713 0.5322; 0.4923 0.0749 0.5259; 0.0066 0.8054 0.4741; 0.0229 0.3089 0.4678; 0.5173 0.0557 0.4156; 0.5257 0.5570 0.4138; 0.0384 0.7984 0.3604; 0.9868 0.2908 0.3493; 0.4672 0.5321 0.3049; 0.4713 0.0673 0.3013"}}, "notes_on_the_results": {"doubts": ["Any faces with which it leaves its phase are passed over, so its faces needn't be those that it has at other thicknesses.", "The bare film that its change counts from is only metastable, 0.30 J/m² over one that has left the phase, in r²SCAN+rVV10.", "No barrier towards the lower film was calculated, so this one may only rest on a shoulder on the way there."]}, "run_times": ["a crystal's r²SCAN+rVV10 relaxation in VASP, with steps from PET-MAD, 6 runs (12 atoms): 264 to 519 s each on 8 vCPUs (AMD EPYC).", "a search of the faces with the learned potential PET-MAD, 5 runs (48 to 56 atoms): 199 to 522 s each on 16 vCPUs (AMD EPYC, Intel Xeon).", "a film's r²SCAN+rVV10 relaxation in VASP, with steps from PET-MAD, 18 runs (48 to 56 atoms): 359 to 2,198 s each on 16 vCPUs (AMD EPYC, Intel Xeon).", "relaxations with the learned potential PET-MAD, 8 runs (48 to 56 atoms): 51 to 169 s each on 8 vCPUs (AMD EPYC, Intel Xeon).", "a film's single points in VASP, in r²SCAN+rVV10, r²SCAN, PBEsol and the LDA, with Bader's charges by critic2, 2 runs (48 to 56 atoms): 530 to 1,273 s each on 16 vCPUs (AMD EPYC).", "a film's one-shot HSE06 single point in VASP, after one in r²SCAN+rVV10, 2 runs (48 to 56 atoms): 748 to 777 s each on 16 vCPUs (AMD EPYC, Intel Xeon).", "a crystal's single points in VASP, in r²SCAN+rVV10, r²SCAN, PBEsol and the LDA, with Bader's charges by critic2, 2 runs (12 atoms): 172 to 288 s each on 8 vCPUs (AMD EPYC, Intel Xeon).", "a crystal's one-shot HSE06 single point in VASP, after one in r²SCAN+rVV10, 3 runs (12 atoms): 135 to 157 s each on 8 vCPUs (AMD EPYC).", "a crystal's r²SCAN+rVV10 relaxation in VASP, with steps from PET-MAD, 3 runs (12 to 24 atoms): 415 to 482 s each on 16 vCPUs (AMD EPYC).", "a crystal's single points in VASP, in r²SCAN+rVV10, r²SCAN, PBEsol and the LDA, with Bader's charges by critic2 (12 atoms): 176 s on 16 vCPUs (AMD EPYC).", "a film's HSE06 single point in VASP, after one in r²SCAN+rVV10 (48 atoms): 4,043 s on 32 vCPUs (AMD EPYC).", "a crystal's HSE06 single point in VASP, after one in r²SCAN+rVV10 (12 atoms): 984 s on 32 vCPUs (AMD EPYC).", "a molecule's r²SCAN+rVV10 relaxation in VASP, and its single points in the other functionals (4 atoms): 344 s on 16 vCPUs (Intel Xeon)."]}